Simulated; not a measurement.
{"formula": "CaRhPdAs2", "space_group": "I-4m2", "property": "Bader charges", "method": {"name": "r²SCAN, with Bader's analysis of the density", "program": "our DFT code", "known_error": "In our tests on over 100 crystals, our DFT code's and VASP's mean charges of an element differed by 0.01 e in the median, and by about 0.3 e at most, in perchlorates, where our DFT code's match a calculation with all the electrons."}, "notes": ["A Bader charge is not an oxidation state: in a salt it's usually smaller, and in an alloy it also counts how the atoms share the space.", "Our own script averages the atoms' charges, and gives any maximum of the density on a bond between two like atoms of a non-metal or metalloid to those atoms.", "Electrons between the atoms, as in an electride, count as an atom's unless the density has a maximum there."], "structure": {"cell": {"a": 4.27, "c": 10.146}, "sites": [["Ca", "2a", 0, 0, 0], ["Rh", "2c", 0, 0.5, 0.25], ["Pd", "2d", 0, 0.5, 0.75], ["As", "4e", 0, 0, 0.3759]], "relaxed_in": "r²SCAN", "starting_structure": "a calculated one from the Alexandria database"}, "values": {"mean_charges_e": {"Ca": 1.44, "Rh": -0.41, "Pd": -0.34, "As": -0.35}, "mean_basin_volumes_Å3": {"Ca": 13.8, "Rh": 19.5, "Pd": 18.8, "As": 20.2}}, "ground_state": {"method": "r²SCAN", "program": "our DFT code", "energy_above_hull_meV_per_atom": 89, "magnetic_order": "none"}, "run_times": {"this_property": ["Our DFT code, r²SCAN single point with Bader charges (5 atoms, 972 k-points): 18 s on 4 vCPUs (AMD EPYC)."]}}